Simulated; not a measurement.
{"formula": "LuFeO3", "space_group": "Pnma", "property": "relaxed structure and ground state", "method": {"name": "vdW-DF2", "program": "VASP 6.6.1", "in_general": "The crystal is relaxed with density functional theory in VASP, a plane-wave PAW code, using vdW-DF2, a nonlocal van der Waals functional, with spin. DFT starts from a learned potential's guess (PET-MAD or PET-OMat) where that lies near the starting structure, and from the starting structure too where the guess goes far. A few collinear magnetic orders are tried wherever a moment survives, and the relaxation keeps the starting symmetry unless such an order lowers it. All this is at 0 K, for perfectly ordered crystals, without zero-point energy, spin–orbit coupling or a Hubbard U. VASP gives the energies, forces and stresses, and our own optimiser moves the atoms and the cell, with the stress corrected for the finite cutoff.", "caveats": ["This functional's exchange is a GGA's, which makes a magnetic insulator's gap far too narrow, or closes it. In our test rev-vdW-DF2 gave NiCl₂ 1.0 eV, where HSE06 gave 4.2."]}, "notes": ["This functional's exchange is a GGA's, which makes a magnetic insulator's gap far too narrow, or closes it. In our test rev-vdW-DF2 gave NiCl₂ 1.0 eV, where HSE06 gave 4.2."], "values": {"volume_Å3_per_atom": 11.76, "density_g_per_cm3": 7.88, "formation_energy_eV_per_atom": -2.684, "band_gap_eV": 0.54, "least_direct_gap_eV": 0.54, "magnetic_order": "antiferromagnetic", "net_spin_moment_μB_per_formula_unit": 0.0, "largest_atomic_spin_moment_μB": 3.53}, "structure": {"cell": {"a": 5.692, "b": 7.78, "c": 5.311}, "sites": [["Lu", "4c", 0.0732, 0.25, 0.4779], ["Fe", "4a", 0, 0, 0], ["O", "4c", 0.4505, 0.25, 0.6266], ["O", "8d", 0.1913, 0.5642, 0.6915]], "relaxed_in": "vdW-DF2", "starting_structure": "a measured one from the Crystallography Open Database", "before_relaxation": {"space_group": "Pnma", "cell": {"a": 5.547, "b": 7.565, "c": 5.213}, "sites": [["Lu", "4c", 0.0715, 0.25, 0.48], ["Fe", "4a", 0, 0, 0], ["O", "4c", 0.4539, 0.25, 0.6199], ["O", "8d", 0.1929, 0.5621, 0.6893]]}}, "measured": ["Measured at an unlisted temperature: a = 5.547 Å, b = 7.565 Å and c = 5.213 Å (Marezio et al., Acta Crystallographica B 26, 2008, 1970; COD 2107090). The relaxed volume is 7.5% larger. In the measured cell, the relaxed fractional coordinates put every atom within 0.04 Å of its measured place."], "notes_on_the_results": {"notes": ["Relaxed LuFeO₃: space group Pnma, 20 atoms in the primitive cell, 11.76 Å³ per atom, 7.88 g/cm³", "Neighbours: Lu has 8 O at 2.21 to 2.78 Å [1 more O at 3.29 Å]. Fe has 6 O (2 at 2.03, 2 at 2.08 and 2 at 2.09 Å) [FeO₆ octahedron]. O1 has 2 Fe at 2.08 Å and 2 Lu at 2.21 and 2.29 Å. O2 has 2 Fe at 2.03 and 2.09 Å and 3 Lu (1 at 2.27, 1 at 2.49 and 1 at 2.78 Å). The shortest Lu–Fe distance is 3.11 Å, Lu–Lu 3.74 Å and Fe–Fe 3.89 Å.", "Formation energy: −2.684 eV per atom, from hcp Lu (space group P6_3/mmc), ferromagnetic bcc Fe (space group Im-3m) and O₂ molecules.", "Magnetism: antiferromagnetic, with no net moment. Spins are opposed in all of the Fe–Fe pairs at 3.89 Å and in none at 5.31 Å. The spins form alternating (110) layers, 2.3 Å apart. The pairs that O bridges at over 140° are Fe–O–Fe at 3.89 Å (142°), all opposed. The moments within atomic spheres, whose radii are about 0.4 of each atom's shortest bond and so grow with it, are Fe ±3.53 μB.", "This is the lowest state found from 35 collinear starts. On one structure close to the final one, rougher runs with fewer k-points give the states these energies in meV per Fe, by the share of Fe–Fe pairs that are opposed: this order (all at 3.89 Å and none at 5.31 Å), −231; 2/3 at 3.89 Å and none at 5.31 Å, −150; half at 3.89 Å and all at 5.31 Å, −90; 1/3 at 3.89 Å and all at 5.31 Å, −67; parallel, 0. With each relaxed and with the full k-points, this state lies 128 meV per Fe below parallel spins. The list leaves out further states, from −47 up. In the list, the states at −150, −67 and 0 are metals.", "Band gap (vdW-DF2): 0.54 eV, direct, at the zone-boundary point k = (0, 0.5, 0.5). Here k is in the reciprocal axes of the conventional cell."]}, "run_times": {"this_calculation": ["VASP, vdW-DF2 single point, 49 runs: from 61 s (20 atoms, 36 k-points, light settings) to 44 min (20 atoms, 64 k-points, spin-polarised, light settings) on 32 vCPUs, summing to 6.9 h.", "The learned potential PET-OMat, finite-difference Hessian to precondition DFT's relaxation, 6 runs (20 atoms): 11 to 18 s each on 4 vCPUs, summing to 77 s.", "VASP, vdW-DF2 relaxation, 6 runs (20 atoms, spin-polarised): from 11 min (48 k-points, 3 steps) to 74 min (90 k-points, 11 steps) on 32 vCPUs, summing to 3.4 h.", "VASP, vdW-DF2 single point with band energies (20 atoms, 90 k-points, bands at 196 k-points, spin-polarised): 31 min on 32 vCPUs (Intel Xeon).", "Together these used 345 vCPU-hours."]}}